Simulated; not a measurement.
{"formula": "Ba3B2Se6", "space_group": "C2/m", "property": "electric field gradients and quadrupole couplings", "method": {"name": "r²SCAN+rVV10", "program": "dft", "known_error": "In our tests on 74 crystals, 83 quadrupole couplings of various elements lay typically 10% from the measured ones, and within 25% four times in five, though small ones can be far off."}, "notes": ["The gradients are for atoms at rest. Vzz is the tensor's principal value of largest size. A coupling is the size of eQVzz/h, for the isotope's tabulated quadrupole moment Q (Stone, IAEA, INDC(NDS)-0833, 2021). A site's number counts its element's sites in the structure's order.", "The remaining notes are on the crystal's structure and ground state.", "The gap in r²SCAN+rVV10 is typically 20 to 30% too narrow, by our tests."], "caution": "Some of these results are doubtful; see the notes after them.", "values": {"sites": {"Ba1": {"Vzz_1e21_V_per_m2": -5.7, "asymmetry": 0.58, "isotope": "137Ba", "quadrupole_coupling_size_MHz": 32.5, "highest_NQR_line_MHz": 17.1}, "Ba2": {"Vzz_1e21_V_per_m2": 7.87, "asymmetry": 0.29, "isotope": "137Ba", "quadrupole_coupling_size_MHz": 44.9, "highest_NQR_line_MHz": 22.8}, "B": {"Vzz_1e21_V_per_m2": 2.17, "asymmetry": 0.27, "Vzz_axis": "at 84° to its shortest bond (to Se)", "isotope": "11B", "quadrupole_coupling_size_MHz": 2.13, "highest_NQR_line_MHz": 1.08}, "Se1": {"Vzz_1e21_V_per_m2": 19.2, "asymmetry": 0.72}, "Se2": {"Vzz_1e21_V_per_m2": 19.1, "asymmetry": 0.96}}}, "structure": {"cell": {"a": 7.555, "b": 6.951, "c": 12.631, "beta": 101.15}, "sites": [["Ba", "2a", 0, 0, 0], ["Ba", "4i", 0.165, 0, 0.3529], ["B", "4i", 0.2558, 0, 0.7625], ["Se", "4i", 0.3099, 0, 0.6143], ["Se", "8j", 0.1976, 0.2396, 0.8264]], "relaxed_in": "r²SCAN+rVV10", "starting_structure": "a calculated one from the Alexandria database"}, "ground_state": {"method": "r²SCAN+rVV10", "program": "dft", "energy_above_hull_meV_per_atom": 68, "magnetic_order": "none"}, "notes_on_the_results": {"notes": ["By Löwdin's projections, B's p orbital along the axis of Vzz holds 0.63 electrons, and the two across it 0.84 each on average. These counts move charge from anions to cations, so they compare only between sites with like neighbours, and to about 0.03 electron. In our tests such counts followed large changes of a gradient, but not always those of about 10%.", "Where the asymmetry is near 1, Vzz's sign and axis say little."]}, "run_times": {"this_property": ["r²SCAN+rVV10 single point with electric field gradients (11 atoms, 120 k-points): 9 s on 16 vCPUs (AMD EPYC).", "r²SCAN+rVV10 single point (11 atoms, 120 k-points): 13 s on 16 vCPUs (AMD EPYC).", "Together these used 5.9 vCPU-minutes."]}}